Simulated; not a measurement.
{"material": "amorphous Y₀.₈Pr₀.₂O₁.₅ on monolayer MoS₂", "family": "amorphous insulators on monolayer channels", "design": {"channel": "MoS2", "host": "Y", "guest": "Pr", "share": 0.2, "nitrogen": 0}, "what": "one cell of amorphous Y₀.₈Pr₀.₂O₁.₅", "formula": "Pr8Y32O60", "method": "Quenched from the melt with the learned potential PET-MAD, which also gave the vibrations, and relaxed with its cell in r²SCAN (our DFT code). The gap with vibrations is from one snapshot, so its difference from the gap at rest is noisy. A gap is at Γ. It passes over one filled level for every 20 anions, and up to as many empty ones that are spread over fewer than ten atoms. The optical permittivity is from r²SCAN in VASP.", "check_against_measurements": {"summary": "This method failed its check, against 20 barriers for holes by photoemission on MoS₂ and WS₂ of one or more layers. A change of insulator was 1.31 eV off (root mean square), where 0.5 was allowed and predicting no change gives 1.28. The values were 1.0 eV off, and the worst, one each of TiO₂ and ZnO, 2.5 eV. Three changes of channel on silica were 0.95 eV off, against 0.57. Six conduction edges by internal photoemission were from 0.4 eV too low to 1.4 eV too high. These figures are from before hydrogen was tethered to the anions in the melt. The channel's gap, which the barrier for electrons subtracts, is unchecked, as are the density, the permittivity and the bonds.", "properties": {}}, "known_limit": "Where our DFT code holds a lanthanide's 4f shell in the core, it uses pslibrary's PAW files with an added f projector. That projector was set by agreement with VASP, so a repeat in VASP isn't wholly independent.", "caveats": ["The learned potential treated Pr as La. DFT has Pr with its 4f shell in the core, so the edges leave out any 4f levels.", "By our own rule, a cell is partly crystallised if its cations' strongest Bragg peak is over half a perfect crystal's. Glassy ones have 0.15 to 0.4 of it, and some lie between.", "The hybrid's gaps of these glasses can miss those of real films by about 2 eV either way. Silica's is 9.9 eV against a measured 8.9 (Afanas'ev and Stesmans, 2000)."], "quench_ps": 13.8, "partly_crystallised": false, "density_g_cm3": 5.26, "optical_permittivity_zz": 3.855, "gap_ev": {"r2scan": 3.896, "hse06": 4.881, "dielectric_dependent_pbe0": 5.698, "dielectric_dependent_pbe0_with_vibrations": 5.381}, "cations": {"Pr": {"anions_around": 6.625, "median_bond_angstrom": 2.429}, "Y": {"anions_around": 6.094, "median_bond_angstrom": 2.275}}, "largest_force_left_ev_angstrom": 0.039, "structure_from_learned_potential": {"lattice_angstrom": [[11.678, 0.0, 0.0], [0.0, 11.678, 0.0], [0.0, 0.0, 11.678]], "sites_fractional": [["O", 0.4374, 0.9104, 0.3401], ["Y", 0.5629, 0.433, 0.7049], ["O", 0.0518, 0.4618, 0.7814], ["O", 0.4873, 0.2562, 0.0703], ["Y", 0.1107, 0.3211, 0.2851], ["Y", 0.1756, 0.0733, 0.1322], ["O", 0.3989, 0.3447, 0.7586], ["Y", 0.3407, 0.3728, 0.1354], ["O", 0.1691, 0.0121, 0.343], ["O", 0.9422, 0.524, 0.0055], ["Y", 0.2519, 0.7738, 0.9857], ["O", 0.6143, 0.0181, 0.1335], ["Y", 0.5983, 0.5374, 0.4482], ["O", 0.9809, 0.735, 0.6939], ["O", 0.2153, 0.4738, 0.2412], ["Pr", 0.7673, 0.0769, 0.2734], ["Y", 0.1121, 0.7744, 0.5799], ["Y", 0.3121, 0.9571, 0.4741], ["O", 0.82, 0.6048, 0.7924], ["Y", 0.0424, 0.0772, 0.4835], ["O", 0.0495, 0.2481, 0.1207], ["O", 0.6567, 0.9738, 0.4142], ["Y", 0.8226, 0.4196, 0.8129], ["Pr", 0.4459, 0.0913, 0.231], ["O", 0.5331, 0.8426, 0.8302], ["O", 0.466, 0.5657, 0.5895], ["O", 0.7178, 0.6778, 0.4309], ["O", 0.3979, 0.1264, 0.4899], ["O", 0.0088, 0.0937, 0.8537], ["Y", 0.5254, 0.8996, 0.019], ["Y", 0.7117, 0.7585, 0.8281], ["O", 0.9757, 0.7191, 0.4533], ["Pr", 0.0821, 0.2732, 0.9131], ["O", 0.7297, 0.4439, 0.347], ["O", 0.6535, 0.7403, 0.0147], ["O", 0.7223, 0.8063, 0.6392], ["O", 0.9154, 0.9739, 0.3908], ["O", 0.0164, 0.971, 0.1273], ["O", 0.131, 0.8783, 0.8837], ["Y", 0.9552, 0.9429, 0.9552], ["Y", 0.5892, 0.1578, 0.4895], ["Y", 0.4429, 0.71, 0.7166], ["Pr", 0.6725, 0.1707, 0.9785], ["O", 0.4829, 0.4802, 0.1816], ["O", 0.1504, 0.2228, 0.7006], ["O", 0.3367, 0.9564, 0.1079], ["Y", 0.3512, 0.7736, 0.2516], ["O", 0.7833, 0.0179, 0.8989], ["Y", 0.8366, 0.6528, 0.6002], ["Y", 0.1698, 0.0346, 0.7757], ["O", 0.9323, 0.4851, 0.5098], ["O", 0.1629, 0.959, 0.5939], ["O", 0.7598, 0.2375, 0.1494], ["O", 0.5839, 0.2028, 0.3075], ["O", 0.23, 0.7715, 0.4152], ["O", 0.4251, 0.7445, 0.0821], ["O", 0.2514, 0.6644, 0.6471], ["Y", 0.7915, 0.3489, 0.5093], ["Pr", 0.0431, 0.8434, 0.2919], ["O", 0.3593, 0.6551, 0.8735], ["O", 0.9766, 0.4506, 0.2435], ["O", 0.5796, 0.6034, 0.8067], ["Pr", 0.2535, 0.5024, 0.8026], ["O", 0.8812, 0.3045, 0.6744], ["O", 0.6712, 0.0734, 0.6534], ["Y", 0.5686, 0.8147, 0.4476], ["O", 0.7801, 0.1727, 0.4489], ["Pr", 0.5223, 0.59, 0.0053], ["Y", 0.7919, 0.9583, 0.5457], ["O", 0.0529, 0.2582, 0.4499], ["Y", 0.9981, 0.6462, 0.8528], ["O", 0.1831, 0.742, 0.164], ["O", 0.4518, 0.8669, 0.5921], ["O", 0.5808, 0.3369, 0.5362], ["Y", 0.3852, 0.2097, 0.9025], ["O", 0.9353, 0.685, 0.2035], ["O", 0.3536, 0.0968, 0.7383], ["Y", 0.8854, 0.364, 0.0998], ["O", 0.8822, 0.7701, 0.9422], ["Y", 0.319, 0.248, 0.6183], ["O", 0.9322, 0.0382, 0.6303], ["O", 0.7183, 0.4828, 0.0827], ["O", 0.2719, 0.3737, 0.9622], ["O", 0.4645, 0.6669, 0.3729], ["O", 0.5148, 0.0667, 0.9093], ["Y", 0.0543, 0.3707, 0.6083], ["Y", 0.6242, 0.3622, 0.2066], ["Y", 0.09, 0.5783, 0.1346], ["Y", 0.8824, 0.577, 0.3529], ["O", 0.1527, 0.618, 0.96], ["Pr", 0.3016, 0.5779, 0.4727], ["O", 0.8765, 0.2817, 0.9272], ["O", 0.2223, 0.1301, 0.951], ["O", 0.7151, 0.5008, 0.6048], ["O", 0.2723, 0.2189, 0.2201], ["Y", 0.8476, 0.1346, 0.759], ["Y", 0.5166, 0.9979, 0.7315], ["O", 0.662, 0.3253, 0.8251], ["Y", 0.8119, 0.6487, 0.069], ["O", 0.2357, 0.4164, 0.5706]]}, "structure_after_r2scan": {"lattice_angstrom": [[11.672, 0.457, -0.359], [0.457, 11.41, 0.292], [-0.359, 0.292, 11.73]], "sites_fractional": [["O", 0.4402, 0.9316, 0.3459], ["Y", 0.5397, 0.397, 0.6877], ["O", 0.0608, 0.4842, 0.7749], ["O", 0.4829, 0.2413, 0.0566], ["Y", 0.1361, 0.3108, 0.297], ["Y", 0.1702, 0.0824, 0.1356], ["O", 0.3869, 0.3202, 0.7491], ["Y", 0.3418, 0.3716, 0.1204], ["O", 0.1488, 0.0456, 0.3367], ["O", 0.9576, 0.5231, 0.0148], ["Y", 0.2536, 0.7628, 0.9782], ["O", 0.6311, 0.0046, 0.1277], ["Y", 0.5918, 0.5412, 0.4469], ["O", 0.9463, 0.7596, 0.6704], ["O", 0.2274, 0.4636, 0.2451], ["Pr", 0.7766, 0.0624, 0.277], ["Y", 0.0939, 0.7903, 0.5747], ["Y", 0.3023, 0.9676, 0.4679], ["O", 0.8098, 0.6209, 0.8074], ["Y", 0.022, 0.0908, 0.4805], ["O", 0.0639, 0.2567, 0.1254], ["O", 0.6763, 0.9743, 0.4234], ["Y", 0.7683, 0.4342, 0.8161], ["Pr", 0.4633, 0.0904, 0.2125], ["O", 0.5314, 0.8366, 0.8219], ["O", 0.4565, 0.5603, 0.5852], ["O", 0.7198, 0.6791, 0.44], ["O", 0.4148, 0.1206, 0.5302], ["O", 0.9876, 0.1063, 0.8652], ["Y", 0.5268, 0.8965, 0.0104], ["Y", 0.7279, 0.81, 0.8332], ["O", 0.0546, 0.6693, 0.4354], ["Pr", 0.0649, 0.2903, 0.9063], ["O", 0.7303, 0.4523, 0.3478], ["O", 0.662, 0.7473, 0.0034], ["O", 0.6953, 0.8066, 0.6379], ["O", 0.9359, 0.9292, 0.424], ["O", 0.0073, 0.983, 0.135], ["O", 0.1155, 0.871, 0.8762], ["Y", 0.9577, 0.9476, 0.9628], ["Y", 0.5878, 0.1496, 0.485], ["Y", 0.444, 0.7031, 0.7114], ["Pr", 0.664, 0.1639, 0.979], ["O", 0.4864, 0.4721, 0.1578], ["O", 0.1388, 0.2387, 0.7267], ["O", 0.3449, 0.9636, 0.1147], ["Y", 0.3616, 0.7943, 0.2426], ["O", 0.7741, 0.9987, 0.8864], ["Y", 0.8085, 0.6408, 0.6149], ["Y", 0.1366, 0.0392, 0.7702], ["O", 0.9078, 0.4926, 0.522], ["O", 0.1586, 0.9715, 0.5864], ["O", 0.7671, 0.229, 0.1494], ["O", 0.6027, 0.1953, 0.3048], ["O", 0.2381, 0.8035, 0.4021], ["O", 0.4309, 0.7482, 0.0763], ["O", 0.247, 0.6838, 0.6452], ["Y", 0.7886, 0.3464, 0.5133], ["Pr", 0.0591, 0.8427, 0.289], ["O", 0.3649, 0.6508, 0.8683], ["O", 0.9854, 0.446, 0.2591], ["O", 0.5747, 0.5252, 0.8182], ["Pr", 0.2608, 0.4985, 0.7903], ["O", 0.882, 0.3162, 0.6863], ["O", 0.6767, 0.0674, 0.6444], ["Y", 0.5738, 0.8246, 0.4598], ["O", 0.8388, 0.1763, 0.4344], ["Pr", 0.5367, 0.5896, 1.0], ["Y", 0.8121, 0.9384, 0.5679], ["O", 0.1148, 0.2569, 0.4805], ["Y", 0.9988, 0.6511, 0.8514], ["O", 0.1925, 0.7448, 0.1611], ["O", 0.4434, 0.8637, 0.5894], ["O", 0.592, 0.3358, 0.5132], ["Y", 0.3596, 0.1914, 0.8976], ["O", 0.9387, 0.6956, 0.2056], ["O", 0.3243, 0.0781, 0.7431], ["Y", 0.892, 0.3592, 0.108], ["O", 0.8932, 0.7749, 0.9478], ["Y", 0.2837, 0.2379, 0.6141], ["O", 0.9406, 0.0425, 0.646], ["O", 0.7242, 0.4868, 0.0829], ["O", 0.2616, 0.3635, 0.9505], ["O", 0.467, 0.6784, 0.3723], ["O", 0.5134, 0.0614, 0.8969], ["Y", 0.0481, 0.389, 0.6166], ["Y", 0.6397, 0.3628, 0.213], ["Y", 0.096, 0.5802, 0.1414], ["Y", 0.8963, 0.5816, 0.3575], ["O", 0.1581, 0.6135, 0.9655], ["Pr", 0.2787, 0.5964, 0.4692], ["O", 0.8605, 0.3028, 0.9353], ["O", 0.2019, 0.1221, 0.9528], ["O", 0.6998, 0.4925, 0.6219], ["O", 0.292, 0.2154, 0.2186], ["Y", 0.8274, 0.147, 0.7578], ["Y", 0.498, 0.003, 0.7149], ["O", 0.6644, 0.2756, 0.7975], ["Y", 0.8215, 0.6503, 0.0661], ["O", 0.2272, 0.4363, 0.5858]]}, "run_times": ["r²SCAN and HSE06 on the channel in our DFT code, 2 runs (3 to 12 atoms): 8 to 30 s each on 16 vCPUs (AMD EPYC, Intel Xeon).", "melt, quench and vibrations of the glass with PET-MAD, 6 runs (100 atoms): 2,038 to 2,684 s each on 4 vCPUs (AMD EPYC).", "r²SCAN relaxation of the glass in our DFT code, 6 runs (100 atoms): 202 to 702 s each on 16 vCPUs (AMD EPYC).", "levels of the glass in our DFT code, once with HSE06 and twice with dielectric-dependent PBE0, 6 runs (100 atoms): 234 to 413 s each on 16 vCPUs (AMD EPYC, Intel Xeon).", "melt and quench of the film with PET-MAD, 16 runs (122 atoms): 1,255 to 2,001 s each on 4 vCPUs (AMD EPYC).", "relaxation of the sheet on the film with PET-MAD and D3, 16 runs (158 atoms): 314 to 650 s each on 4 vCPUs (AMD EPYC, Intel Xeon).", "r²SCAN+rVV10 relaxation of the stack in our DFT code, 15 runs (158 atoms): 95 to 262 s each on 16 vCPUs (AMD EPYC, Intel Xeon).", "r²SCAN+rVV10 relaxation of the stack in our DFT code, with no result as it stopped with an error, 2 runs: 25 to 27 s each on 16 vCPUs (AMD EPYC)."]}